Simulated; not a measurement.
{"formula": "PbF2", "space_group": "Fm-3m", "property": "the optical frequencies, with the atoms that move in each", "method": {"name": "lattice dynamics at Γ, starting from the crystal as relaxed in optB86b-vdW", "program": "VASP 6.6.1", "run_in": "optB86b-vdW", "as_run": ["VASP calculated the vibrations at Γ from displacements in optB86b-vdW, for the relaxed crystal."], "in_general": "The harmonic frequencies at the zone centre of the primitive cell are calculated in the ground state's own method and magnetic order, for a metal or an insulator. They leave out the longitudinal shift, anharmonicity and the rest of the zone, so they can't show that a crystal is stable. Against 15 or more crystals' measurements, r²SCAN's and HSE06's highest frequency was typically 2 or 3% off, more if soft. Our DFT code gives the force constants, or VASP the forces on displaced atoms, from which our own scripts take them. The scripts impose the crystal's symmetry and the acoustic sum rule, and find the modes."}, "notes": ["VASP calculated the vibrations at Γ from displacements in optB86b-vdW, for the relaxed crystal."], "values": {"lowest_optical_vibration_at_Γ_in_cm⁻¹": 113, "highest_vibration_at_Γ_without_the_longitudinal_shift_in_cm⁻¹": 249}, "structure": {"cell": {"a": 5.94}, "sites": [["Pb", "4a", 0, 0, 0], ["F", "8c", 0.25, 0.25, 0.25]], "relaxed_in": "optB86b-vdW", "starting_structure": "a measured one from the Crystallography Open Database"}, "notes_on_the_results": {"notes": ["Optical vibrations at Γ in cm⁻¹, each with the element that has the largest share of its kinetic energy: 113 (×3, 85% F), 249 (×3, 100% F). In a polar crystal these are the transverse frequencies.", "Each element's frequency in cm⁻¹, if one of its atoms moved in every primitive cell, all in step, with the other atoms held, as a root mean square over sites and directions: Pb 45 and F 191. The root mean square of all the frequencies at Γ, with the three acoustic ones as zero, is 158 cm⁻¹."]}, "run_times": {"this_calculation": ["VASP, optB86b-vdW forces in one displaced cell for Γ phonons, 2 runs (3 atoms, 6×6×6 k-mesh): 23 to 36 s each on 16 vCPUs."]}}